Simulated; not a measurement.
{"formula": "TiNbSnN", "space_group": "P-6m2", "property": "optical response and colour of a metal", "method": {"name": "r²SCAN", "program": "dft", "known_error": "In our tests on 21 metals, its reflectance near 633 nm missed the measured one by 4 percentage points in the median, but by 19 to 28 in copper, TiN and AuAl₂, and in an earlier test by 38 in VN."}, "notes": ["The spectrum is that of independent particles, without local fields or spin–orbit coupling. The free electrons' damping isn't calculated, but taken as 0.1 eV. The transitions between bands are smeared by 0.1 eV, and their lifetimes, which would smooth peaks and dips, are left out.", "A reflectance is a flat surface's at normal incidence, and the colour is that of its mirror reflection in daylight. They and ε are means over polarisations. The film is free-standing and has that mean ε, and the sunlight is AM1.5G. The sphere is far smaller than the wavelength, and a value for a range is a mean over photon energy. The dip is the lowest clear local minimum from 390 to 750 nm, and its place is only rough.", "The lowest plasmon is taken as the first energy at which ε₁ rises through zero with an ε₂ under 2, or under 5 if that zero is sharp. The strongest peak of energy loss can lie far higher. Over 8 eV ε₁ often grazes zero, so the plasmon can be many eV wide, and another zero could have counted. Its energy hasn't been tested against measurement."], "values": {"unscreened_plasma_energy_of_free_electrons_eV": 5.15, "least_unscreened_plasma_energy_over_polarisations_eV": 3.5, "polarisation_of_plasmon_and_onset": "across c", "lowest_plasmon_eV": 16.26, "interband_onset_eV": null, "reflectance_percent": {"450 nm": 53, "550 nm": 47, "633 nm": 55, "650 nm": 57}, "permittivity_at_633_nm": {"ε1": -4.1, "ε2": 16}, "dip_in_reflectance": {"wavelength_nm": 520, "reflectance_percent": 46}, "interband_ε2": {"0.5 eV": 60, "0.75 eV": 51, "1 eV": 32, "1.25 eV": 32, "1.5 eV": 24, "2 eV": 15, "3 eV": 14, "5 eV": 11}, "plasmonic_quality_−ε1/ε2_at_633_nm": 0.26, "colour_CIELAB": {"L*": 75, "a*": 6, "b*": -2, "C*": 6}, "sunlight_absorbed_by_an_opaque_piece_percent": 39, "daylight_through_a_10_nm_film_percent": 29, "width_of_hyperbolic_range_eV": 0.0, "absorption_of_a_small_sphere_in_water_um2_per_um3": {"400 to 700 nm": 16, "700 to 1350 nm": 5.0}, "mean_interband_ε2_from_800_to_2500_nm": 39}, "structure": {"cell": {"a": 3.188, "c": 13.621}, "sites": [["Ti", "2g", 0, 0, 0.3305], ["Nb", "2h", "1/3", "2/3", 0.1705], ["Sn", "1a", 0, 0, 0], ["Sn", "1d", "1/3", "2/3", 0.5], ["N", "2i", "2/3", "1/3", 0.2598]], "relaxed_in": "r²SCAN", "starting_structure": "a calculated one from the Open Quantum Materials Database"}, "ground_state": {"method": "r²SCAN", "program": "dft", "energy_above_hull_meV_per_atom": 132, "magnetic_order": "none"}, "notes_on_the_results": {"notes": ["The free electrons' plasma energy is 5.15 eV (5.8 across c and 3.5 along c). The plasmon is given for light polarised across c, where the crystal conducts best. That polarisation's ε₁ first rises through zero at 2.09 eV, but with an ε₂ of 13 that is too damped to count as a plasmon. The lowest zero that is sharp, or has little loss, is the plasmon at 16.26 eV.", "Up to 8 eV, the mean ε₂ of the transitions between bands has local peaks of 18 at 2.6 eV and 9.7 at 6.6 eV. For light polarised across c, the ε₂ of the transitions between bands is already over 1 at 0.3 eV, the lowest energy that is looked at, so no onset is given. A clear window, in which it stays under 1 just above the plasmon, is looked for only where the plasmon lies under 5 eV.", "At 633 nm, by axis, ε is −2.6 + 13i across c and −7.1 + 22i along c. Depending on the polarisation, it reflects 51% across c and 62% along c, a contrast of 11 points.", "The absorption of a small sphere of it in water has no strong, clear peak between 0.5 and 5 eV, but rises to 49 μm² per μm³ by 5 eV. The sphere's plasmon needs ε₁ near −3.5 and a small ε₂.", "From 3.37 eV to 5.44 eV, ε₁ is negative for one polarisation and positive for another, and that is the widest of several such stretches. But to count as hyperbolic it has to be larger in size than ε₂ in both, and no such range is 0.05 eV wide. Within that stretch it comes nearest at 4.64 eV, where ε is −2.8 + 12i across c and 2.7 + 12i along c."]}, "run_times": {"this_property": ["r²SCAN single point with independent-particle optics (8 atoms, 784 k-points, 103 bands, k·p interpolation between the k-points): 1.7 min on 4 vCPUs (Intel Xeon)."]}}